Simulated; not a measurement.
{"fragment": "N", "formula": "N", "covered_by": "SiCl*, 6 in the cell, or 5.4 a nm²", "face": "CoSi₂(111)", "about": "Part of a network of reactions for the thermal atomic layer deposition of CoSi2 on itself. The slab was cut from the crystal at rev-vdW-DF2's lattice (a = 5.349 Å), and is 10.7 Å thick, with its lowest 50% of atoms held and Si outermost. In rev-vdW-DF2 it had the lowest surface energy of 18 endings of 9 low-index faces that aren't polar, each in its smallest cell, at chemical potentials midway between those of the film's equilibria with its two neighbouring solids. In rev-vdW-DF2's tests of this slab with Cl, CO and an adatom, a finer k-mesh than the energies' moved an energy of adsorption by up to 0.02 eV (1.6%), a wider cell (where the site was the same) by 0.01 eV (1.2%), and more held layers by 0.09 eV (7.5%), where the percentages are of those energies' mean size.", "method": "Plane-wave PAW DFT in our DFT code. rev-vdW-DF2 made the structures and vibrations, from starts that learned potentials proposed, and r²SCAN+rVV10, optB88-vdW and RPBE are single points on those structures. optB88-vdW is close kin to rev-vdW-DF2, so their agreement shows little. RPBE has no dispersion, so it binds large fragments too weakly, to the slab and to each other. A star marks what is adsorbed. Energies are electronic, with no zero-point energy unless they say so. PET-MAD ran with D3 dispersion. The slab is Co36Si72, with its lowest 54 atoms held, in a cell of 1.12 nm² by 27.5 Å, with a dipole correction. Its k-mesh is 2×2 shifted for structures and 3×3 shifted for energies, which are extrapolated from a Gaussian smearing of 0.2 eV. Each energy had a search for lower electronic states. rev-vdW-DF2's also tested for a magnet, and the other methods have spin only where it found one. In a bond or a structure the slab's atoms are marked (s) and the layer's (l), and z is from the slab's highest atom under the layer alone. Atoms count as bonded within 1.22 times the sum of their covalent radii plus 0.1 Å, and hollows of different stacking aren't told apart. Wavenumbers are with the slab held still, so by the reduced mass the stretch of a bond to one of its atoms is too low, by up to about half where that atom is much the lighter. The layer is held still too, so the stretch of a heavy atom's bond to one of its light atoms can be several times too low. The layer's copies are spectators, and whatever the equation names is added to them. Every structure has that same count, which stay whole on the slab but are arranged anew, and its energy is taken against the layer alone, as its own search arranged it, which needn't be the lowest way. What is added can squeeze the spectators into the rest of a small cell, which can cost more than on a wide face at this coverage. Only a metal atom that is added, bare or in a complex, may bond to spectators, and not if one of its ligands is their like. Any other bond to one counts as another species, and so as another step. Whether such a layer would form, or last at a process's temperature, isn't tested here.", "the_layer_alone_in_rev-vdW-DF2": {"copies_by_their_bonds": {"Si to 1 Co and 2 Si": 6}, "contacts_of_bonding_length_between_copies": {"Si–Si": 6}}, "known_errors": ["Against 9 binding energies of H, O and small molecules on Ru, Rh and Ir, derived from measurements, the mean absolute error was 0.33 eV (29% of the mean size) in rev-vdW-DF2, 0.49 (43%) in r²SCAN+rVV10, 0.33 (29%) in optB88-vdW and 0.29 (25%) in RPBE. In rev-vdW-DF2, all of them were too strong. RPBE's error is mostly that of NH₃ and two alkanes, which it binds too weakly or not at all. In rev-vdW-DF2, 7 differences between them of over 0.2 eV (0.61 on average) were 25% off, and 100% had the right sign. So rev-vdW-DF2 missed our pass mark (0.2 eV and 25%, with differences under 50% off and 85% right in sign). Trends between faces are barely tested. No measured case had a halogen, a precursor or a large ligand, or was on Mo or a compound.", "That check is of clean faces. Among spectators only two values were checked, water's binding among O on Ru and CO's barrier to burning among O on Rh (with 0.44 of a layer, against the measured 0.5), and the mean absolute error was 0.18 eV (20% of the mean size) in rev-vdW-DF2, 0.33 (37%) in r²SCAN+rVV10, 0.18 (21%) in optB88-vdW and 0.27 (30%) in RPBE. These are too few for a pass.", "A lower arrangement may exist. A fragment that is no step's reactant has seldom had such a start.", "Of 161 random states and tops on covered faces, a search twice as long from another seed found one lower by over 0.1 eV for 29 (18%), by 1.12 eV at most, and only a higher one for 25. It found one for 1 of the 2 that had none.", "In 14 random cases with no spin in the narrower cells, VASP's r²SCAN+rVV10 gave the saddles' heights over their two ends within 0.008 eV of this program's on average (1.0% of their mean size), and 0.04 eV at worst."], "search": "The learned potential PET-MAD relaxed 56 starts, and then 32 changes to the lowest. Some were set aside, as a spectator broke up (3 starts); it bonded to a spectator (2 starts). Another learned potential relaxed the lowest again. DFT relaxed 5 of the proposed structures. The given state is from one that was taken from the path of a step.", "reaction": "NH3(g) → N* + 1.5 H2(g)", "its_energy_eV": {"covered": {"rev-vdW-DF2": 1.66, "r²SCAN+rVV10": 2.05, "optB88-vdW": 1.46, "RPBE": 2.08, "range": "0.62 eV, 34% of their mean size (0.59 eV without RPBE)", "signs": "agree"}, "clean": {"rev-vdW-DF2": 1.24, "r²SCAN+rVV10": 1.27, "optB88-vdW": 1.15, "RPBE": 1.77}}, "rise_from_the_clean_face_eV": {"rev-vdW-DF2": 0.42, "r²SCAN+rVV10": 0.78, "optB88-vdW": 0.31, "RPBE": 0.32, "range": "0.47 eV, 103% of their mean size (0.47 eV without RPBE)", "signs": "agree"}, "in_rev-vdW-DF2": {"bonded": "N to 1 Co and 2 Si", "bonded_on_the_clean_face": "N to 2 Co and 2 Si", "bonds_to_the_slab_Å": {"N1–Si(s)": [1.74, 1.74], "N1–Co(s)": [2.1]}, "bader_charge_e": -1.87, "work_function_eV": {"the_layer_alone": 4.97, "with_it": 5.08}, "wavenumbers_cm-1": "298 480 707", "to_the_nearest_spectators_Å": ["N1–Si(l) 3.64", "N1–Si(l) 3.80", "N1–Si(l) 3.85"], "structure_Å": "N1 0.00 0.00 1.11; Co(s) 0.49 -0.79 -0.77; Si(s) 0.39 1.41 0.17; Si(s) -1.23 -1.13 0.62; Si(l) -2.07 2.98 1.48; Si(l) -3.52 -1.38 1.54; Si(l) -1.88 -3.35 1.41"}, "notes_on_the_results": {"doubts": ["N*, with the layer, moves an atom of the slab by about 1.04 Å, so it doesn't simply lie on the face as that was cut.", "N* on the clean face moves an atom of the slab by 0.81 Å, so it doesn't simply lie on the face as that was cut."]}, "run_times": ["a search for a fragment's layers with the learned potential PET-MAD (144 atoms): 2,757 s on 16 vCPUs (AMD EPYC).", "anneals by molecular dynamics, and relaxations with a learned potential, and not DFT (120 atoms): 123 s on one shared H100.", "relaxations with a learned potential, and not DFT, 2 runs (120 to 121 atoms): 1 to 2 s each on one shared H100.", "rev-vdW-DF2 relaxation of a slab in our DFT code, 9 runs (120 to 121 atoms): 56 to 294 s each on 16 vCPUs (AMD EPYC, Intel Xeon).", "rev-vdW-DF2 single point on a slab in our DFT code, with a search for lower electronic states, 3 runs (120 to 121 atoms): 75 to 962 s each on 16 vCPUs (AMD EPYC, Intel Xeon).", "a search for a fragment's poses with the learned potential PET-MAD (109 atoms): 105 s on 16 vCPUs (AMD EPYC).", "a search for a fragment's poses among spectators with the learned potential PET-MAD (121 atoms): 589 s on 16 vCPUs (Intel Xeon).", "r²SCAN+rVV10 single point on a slab in our DFT code, with a search for lower electronic states, 2 runs (120 to 121 atoms): 157 to 242 s each on 16 vCPUs (AMD EPYC, Intel Xeon).", "optB88-vdW single point on a slab in our DFT code, with a search for lower electronic states, 2 runs (120 to 121 atoms): 58 to 83 s each on 16 vCPUs (AMD EPYC).", "RPBE single point on a slab in our DFT code, with a search for lower electronic states, 2 runs (120 to 121 atoms): 60 to 93 s each on 16 vCPUs (AMD EPYC, Intel Xeon).", "rev-vdW-DF2 force constants of an adsorbate by finite differences in our DFT code (121 atoms): 162 s on 16 vCPUs (Intel Xeon)."]}